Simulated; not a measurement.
{"title": "Selective deposition: binding and first reactions of TiCl₄ [titanium tetrachloride] on bare Mo(110)", "notation": "A star marks what is bound to the surface.", "series": [{"series": "Selective deposition: TiCl₄ [titanium tetrachloride] on each surface", "what_changes": "the surface"}, {"series": "Selective deposition: each precursor on bare Mo(110)", "what_changes": "the precursor"}], "method": {"slab": "The slab was cut from the bulk crystal, with 4 atomic layers. The lowest 2 are held at the bulk's places. For this record DFT relaxed all but the 32 held atoms of the slab's 64 (Mo₆₄), in a periodic cell of 10.89 by 10.89 Å at 109° (1.12 nm²) that is 25 Å high.", "dft": "Plane-wave PAW DFT, with a cutoff of 510 eV (around which the plane waves fade out), a 3×3 mesh of k-points centred on Γ, Gaussian smearing of 0.2 eV and a dipole correction. Each gas is one molecule in a box, at the same cutoff. Structures were converged on r²SCAN+rVV10's own forces, to 0.03 eV/Å unless a doubt says otherwise, by our optimiser, in which a learned potential only chooses the next point. Each energy is then a single point with a search for lower electronic states, magnetic ones included. The values in optB88-vdW, rev-vdW-DF2 and RPBE are such single points on r²SCAN+rVV10's structures, and not those methods' own minima or saddles. RPBE has no dispersion term, so can put a state that dispersion binds, as it does a large adsorbed molecule, far too high.", "search_for_poses": "Poses of the whole molecule were proposed by the learned potential PET-MAD-S 1.6.0 and another learned potential, from 208 starts and by brief heating. DFT relaxed 6 of the lowest. The bound state is the lowest that stayed whole, of those and of the reactions' own starts, and a lower one may exist.", "search_for_reactions": "The sorts of reaction were chosen by rule, from the molecule's groups and the face's sites. Each was searched with the potential PET-MAD (PET-MAD-S 1.6, learned from r²SCAN without spin), with D3(BJ) added, from many docked starts at a few sites of each kind and from the lowest poses, by climbing from half-made bonds and by driving them. DFT followed the likeliest paths of the likeliest sorts, going by their tops and by how firmly their products are held. A product is its own path's, and a lower one may lie at another site. A saddle has a negative curvature in DFT, and was followed down on both sides. No barrier was searched for between the gas, the bound state and a path's own start. A lower path, or another reaction altogether, may exist.", "warnings": "The optimiser's points go through the program's interface for dynamics, which can warn of a trajectory's energy whenever the search jumps to an unrelated structure. A real change of electronic state at a given structure shows against its single point, and is then listed as a doubt.", "states": "All of these are r²SCAN+rVV10's, unless a key names another method. An atom's number is its place in the cell, and a bonded neighbour is any atom within about 1.3 times the sum of the covalent radii, which at a saddle can be a mere contact. Energies count from the surface before the step, with any arriving gas far away. An imaginary wavenumber is from DFT's curvature along a direction that the optimiser's model gave, so its size is a lower limit. Where a molecule has no bound empty level, its LUMO is a state of its box. A d band's centre is taken from 10 eV below the Fermi level to 5 eV above. The dipole is the whole cell's, and is positive where its positive end is on top. Positions are those of the molecule and the atoms that hold it, with the vacuum along +z."}, "known_errors": ["This method's transition states missed our check against measurements: r²SCAN+rVV10 put 18 of 19, mostly of small molecules on silicon and metals, lower against the gas than experiments do, and was off by 0.38 eV on average (76% of their mean size, or 3.7 decades in a rate at 250 °C), and rev-vdW-DF2 by 0.30 eV (59%). A second check judged r²SCAN+rVV10's mean errors by pass marks that we fixed beforehand. Its measurements are mostly of small molecules, and its desorptions mostly of weakly bound ones, near 200 K. The 55 free-energy barriers to desorption from metals were 22% off, mostly too high, which passes, but is no better than guessing one value for all (rev-vdW-DF2 was 30% off, mostly too low, and misses). Without Au and Ag r²SCAN+rVV10's error is 32%, which would miss. The 31 on bare oxides and graphite were 18% off, which passes (rev-vdW-DF2 was 29% off, and misses). The 20 prefactors of desorption were 1.5 decades off, mostly too high, which only just passes, but is no better than guessing one value for all. The 16 free-energy barriers to a first reaction on metals were 26% off, mostly too low, which misses (rev-vdW-DF2 was 26% off, mostly too low, and misses). The 14 free-energy barriers to a layer's decomposition on metals were 51% off, mostly too high, which misses, and is no better than guessing one value for all (rev-vdW-DF2 was 50% off, and misses). The worst was four times too high, in a perfect layer that left its fragments no free site, and 3 more layers gave no value. The 10 chances that a precursor reacts at a collision were 4.2 decades off, too high in 8, which misses, and is no better than guessing one value for all (rev-vdW-DF2 was 4.0 decades off, too high in 8, and misses). About half of those references are our estimates from the dose that saturates a face, whereas the calculation is for its best site. The 12 chances that H₂ or CH₄ reacts at a collision with a metal were 1.6 decades off, too high in 12, which passes (rev-vdW-DF2 was 1.0 decades off, too high in 10, and passes). The 43 full layers' densities were 27% off, which misses. On metals the outcome was right for 42 of 43 molecules that react on heating, and 18 of 27 that leave whole, which misses. Another 5 of its slowest cases hadn't ended. No rate was checked for a precursor of Mo, Ru or Hf, on a native oxide, or for any precursor on a layer.", "In r²SCAN+rVV10, 39 bound states moved by 0.02 eV on average (1% of the binding), and by 0.2 eV at most. The tops of 34 fastest reactions moved by 0.11 eV (11% of the barrier): four were lower by 0.1 to 0.5 eV, and three were higher, the worst by 0.8 and 1.2 eV. Once a slower reaction's top fell by 0.5 eV, which made it the fastest. Both searches share their potentials and their rules for sites, so they can miss the same path.", "Outside the rates, energies are electronic ones, extrapolated to no smearing, with no zero-point, thermal or entropy terms and no spin–orbit coupling. They hold for this slab and coverage, and the slab's size wasn't varied for this case.", "The face is one ideal slab, without steps, defects or impurities other than any that its description names, and it carries one such molecule in each cell.", "These are calculated steps on ideal slabs, and no forecast of whether or where a film grows, even where the methods agree. A rule that we built on such steps called 22 of 50 published cases of selective deposition rightly (44%), where always saying “no selectivity” gets 25."], "doubts": ["Some of these results are doubtful; see the notes after them."], "binding": {"value": {"quantity": "adsorption energy, which is negative where it binds. With its sign turned it's the barrier to desorption, if none lies in the way of adsorption", "eV": {"r²SCAN+rVV10": -4.02, "optB88-vdW": -3.56, "rev-vdW-DF2": -3.62, "RPBE": -1.8}, "agreement": "The slab's 3 methods with dispersion agree on the sign, and span 0.46 eV, or 11% of r²SCAN+rVV10's value. RPBE, without dispersion, has the same sign as r²SCAN+rVV10."}, "relaxed_poses_above_the_lowest_in_r²SCAN+rVV10_eV": "0.00 (it reacted), 0.04, 0.07, 0.13 (it reacted), 0.15, 0.18 (it reacted). These are the relaxations' own energies, before any search for a lower magnetic state.", "held_by": "4 bonds between its Ti and the face's Mo and 6 bonds between its Cl and the face's Mo", "shortest_distances_Å": {"its Ti to the face's Mo": 2.65, "its Cl to the face's Mo": 2.5}, "its_most_stretched_bond": "Ti–Cl, by 23%", "states": {"the surface alone": {"bonded_neighbours_Å": {"Mo52": "10 Mo at 2.65 to 3.14", "Mo53": "10 Mo at 2.65 to 3.14"}, "bader_charges_e": {"Mo52": -0.07, "Mo53": -0.07}, "work_function_eV": 4.74, "d_band_centres_from_the_fermi_level_eV": {"Mo52": -0.34, "Mo53": -0.34}, "dipole_e_Å": 0.08}, "the free molecule": {"bonded_neighbours_Å": {"Ti65": "Cl69 2.17, Cl67 2.17, Cl66 2.17, Cl68 2.17"}, "bader_charges_e": {"Ti65": 2.03}, "homo_lumo_gap_eV": {"r²SCAN+rVV10": 4.07}}, "the bound molecule": {"bonded_neighbours_Å": {"Mo52": "Cl66 2.50, Ti65 2.65, 10 Mo at 2.66 to 3.18", "Mo53": "Cl67 2.50, Ti65 2.65, 10 Mo at 2.66 to 3.18", "Ti65": "Cl68 2.36, Cl69 2.40, Cl67 2.66, Cl66 2.67, Mo53 2.65, Mo52 2.65, Mo49 2.87, Mo56 3.06"}, "bader_charges_e": {"Mo52": 0.06, "Mo53": 0.06, "Ti65": 1.41, "sum over the atoms from the gas": -1.25}, "work_function_eV": 4.45, "dipole_e_Å": 0.23}}, "vibrations": {"method": "r²SCAN+rVV10, harmonic, with imaginary wavenumbers written as negative", "moving_atoms": "Cl4Ti", "zero_point_energy_less_the_reactants_eV": -0.01, "wavenumbers_per_cm": [345, 287, 239, 237, 229, 178, 162, 156, 134, 128, 92, 83, 78, 38, 33]}, "positions_Å": "Mo49 3.62 5.14 12.61; Mo52 4.54 2.55 12.58; Mo53 6.38 5.14 12.58; Mo54 5.42 7.72 12.64; Mo56 7.19 2.61 12.78; Mo64 1.79 2.58 12.64; Ti65 5.24 4.00 14.69; Cl66 3.39 2.08 14.75; Cl67 6.44 6.37 14.75; Cl68 7.10 2.68 15.33; Cl69 3.31 5.36 15.10"}, "reactions": [{"sort": "scission of its Ti–Cl bond", "equation": "TiCl₄ → TiCl₂* + Cl* + Cl*, in which further bonds part too", "reacting_bonds": {"where_the_path's_search_began": "with only the ligand brought to a Mo atom bonded to ten Mo", "bonds_to_break": ["Ti65–Cl68"], "pairs_that_the_search_drew_together": ["Cl68–Mo58"]}, "outcome": "One saddle was found on the path.", "doubts": ["Some of these results are doubtful; see the notes after them."], "values": [{"quantity": "energy of the highest saddle, from the reactants apart", "eV": {"r²SCAN+rVV10": -4.06, "optB88-vdW": -3.6, "rev-vdW-DF2": -3.65, "RPBE": -1.88}, "agreement": "The slab's 3 methods with dispersion agree on the sign, and span 0.46 eV, or 11% of r²SCAN+rVV10's value. RPBE, without dispersion, has the same sign as r²SCAN+rVV10."}, {"quantity": "largest rise to a saddle on the path itself", "definition": "The energy of the saddle less that of the path's start.", "eV": {"r²SCAN+rVV10": 0.0, "optB88-vdW": 0.01, "rev-vdW-DF2": 0.01, "RPBE": 0.01}, "agreement": "The slab's 3 methods with dispersion span 0.01 eV."}, {"quantity": "reaction energy with all the products on the surface, from the reactants apart", "eV": {"r²SCAN+rVV10": -4.16, "optB88-vdW": -3.68, "rev-vdW-DF2": -3.77, "RPBE": -1.94}, "agreement": "The slab's 3 methods with dispersion agree on the sign, and span 0.48 eV, or 12% of r²SCAN+rVV10's value. RPBE, without dispersion, has the same sign as r²SCAN+rVV10."}], "notes": ["In the potential, 7 of the 26 paths that were found reached the product with no saddle."], "states": [{"state": "the path's start", "is": "a minimum", "energy_eV": -4.06, "lengths_Å": {"Ti65–Cl68": 3.1, "Cl68–Mo58": 2.56}, "bonded_neighbours_Å": {"Mo58": "Cl68 2.56, 10 Mo at 2.66 to 3.19, Ti65 2.66", "Ti65": "Cl69 2.37, Cl67 2.37, Cl66 2.41, Mo63 2.66, Mo58 2.66, Mo62 2.97, Mo59 2.98", "Cl68": "Mo54 2.55, Mo58 2.56, Mo53 2.62"}, "bader_charges_e": {"Mo58": 0.01, "Ti65": 1.43, "Cl68": -0.67, "sum over the atoms from the gas": -1.21}, "work_function_eV": 4.44, "dipole_e_Å": 0.24, "other_bonds_since_the_reactants": "Mo53–Cl68, Mo54–Cl68, Mo58–Ti65, Mo59–Ti65, Mo59–Cl67, Mo62–Ti65, Mo62–Cl69, Mo63–Ti65 and 1 more formed"}, {"state": "the saddle", "is": "a saddle", "energy_eV": -4.06, "lengths_Å": {"Ti65–Cl68": 3.16, "Cl68–Mo58": 2.56}, "imaginary_wavenumber_per_cm": 33, "bonded_neighbours_Å": {"Mo58": "Cl68 2.56, 10 Mo at 2.65 to 3.19, Ti65 2.68", "Ti65": "Cl69 2.36, Cl67 2.37, Cl66 2.42, Mo63 2.64, Mo58 2.68, Mo59 2.97, Mo62 2.97", "Cl68": "Mo54 2.55, Mo58 2.56, Mo53 2.60"}, "bader_charges_e": {"Mo58": 0.01, "Ti65": 1.43, "Cl68": -0.67, "sum over the atoms from the gas": -1.22}, "work_function_eV": 4.43, "dipole_e_Å": 0.24, "other_bonds_since_the_reactants": "Mo53–Cl68, Mo54–Cl68, Mo59–Ti65, Mo59–Cl67, Mo62–Ti65, Mo62–Cl69, Mo63–Ti65 and Mo63–Cl66 formed"}, {"state": "the path's end", "is": "a minimum", "energy_eV": -4.16, "lengths_Å": {"Ti65–Cl68": 3.25, "Cl68–Mo58": 2.59}, "bonded_neighbours_Å": {"Mo58": "Cl68 2.59, Ti65 2.60, 10 Mo at 2.68 to 3.16", "Ti65": "Cl69 2.34, Cl67 2.34, Mo58 2.60, Mo63 2.60, Mo62 2.87, Mo59 3.00", "Cl68": "Mo54 2.51, Mo53 2.57, Mo58 2.59"}, "bader_charges_e": {"Mo58": -0.01, "Ti65": 1.34, "Cl68": -0.66, "sum over the atoms from the gas": -1.34}, "work_function_eV": 4.38, "dipole_e_Å": 0.28, "other_bonds_since_the_reactants": "Mo52–Cl66, Mo53–Cl68, Mo54–Cl68, Mo58–Ti65, Mo59–Ti65, Mo59–Cl67, Mo62–Ti65, Mo62–Cl69 and 3 more formed, and Ti65–Cl66 parted"}], "positions_Å": {"the saddle": "Mo53 -4.50 5.14 12.60; Mo54 -5.51 7.73 12.61; Mo58 -2.72 7.68 12.58; Mo59 -3.62 10.25 12.68; Mo62 -0.07 7.72 12.75; Mo63 -0.89 10.29 12.62; Ti65 -1.85 9.03 14.73; Cl66 -0.58 11.08 14.98; Cl67 -3.85 10.21 15.21; Cl68 -4.12 6.83 14.54; Cl69 -0.09 7.58 15.30", "the path's end": "Mo52 0.93 12.81 12.59; Mo53 -4.50 5.12 12.59; Mo54 -5.51 7.74 12.62; Mo58 -2.71 7.68 12.61; Mo59 -3.62 10.26 12.69; Mo62 -0.03 7.72 12.75; Mo63 -0.88 10.26 12.60; Mo64 -1.88 12.89 12.62; Ti65 -1.77 8.96 14.67; Cl66 -0.54 11.95 14.53; Cl67 -3.63 10.27 15.26; Cl68 -4.19 6.78 14.53; Cl69 0.06 7.66 15.33"}, "notes_on_the_results": {"doubts": ["Its top has no imaginary vibration among the atoms that were moved, so it's very flat, or needs more of the face to move.", "At the path's start Ti65–Cl68 parted already. No saddle was located for that, and one may lie higher.", "By the path's end, Mo52–Cl66, Mo58–Ti65, Mo59–Ti65, Mo62–Ti65, Mo63–Ti65, Mo63–Cl66 and Mo64–Cl66 formed, and Ti65–Cl66 parted too. The energies include that.", "At the saddle none of the step's own bonds is clearly forming or breaking: each is either well beyond a bond's length or little changed by the unstable mode, in which Cl66 moves most. So it's either a very loose saddle or that of another motion on the way, such as a group's turning. Values that rest on it are this path's, and a better path may lie lower."]}}], "rates": {"about": "Rates are by transition-state theory, from each named method's energies on r²SCAN+rVV10's structures, with a value for each temperature. The spread is the range of the methods' logarithms. rev-vdW-DF2 and optB88-vdW are close kin, so their agreement shows little. Gases are ideal, with their translation, rigid rotation, symmetry number and spin. Calculated vibrations are r²SCAN+rVV10's harmonic ones, of the whole molecule and of the surface's light atoms that it engages. A small imaginary one counts as real, and any under 50 cm⁻¹ is raised to that. Estimated vibrations come from a rule of ours, which turns a gas's rigid motions into soft vibrations and is fitted to calculated ones, so their prefactors are only typical ones. On 919 calculated states, most of them outside that fit, it misses the free energy's thermal part by 12% on average (about 13-fold in a rate at 280 °C), and by far more with bulky ligands, so it's shifted to match a like calculated state where there is one. Every site is taken to cover 0.2 nm², to match the calculated one, to ignore its neighbours and to trap each molecule that strikes it while it's empty. Desorption follows from that by detailed balance. “At once” marks a constant over kT/h, about 10¹³ s⁻¹, where this theory fails and no spread is given. A reaction's rate is how fast an unreacted site is converted for good, if that were its only reaction. A product can fall back until its by-product leaves, or until a further step uses it up, which is assumed to take a second. Only the time that a site spends unreacted is counted, so a rate can exceed that step's. The rate includes the wait for a molecule, so it can't exceed the collisions, and methods that all reach that limit may still differ on the barrier. Tunnelling, other conformers and a weakly bound molecule's free gliding are left out, so the spread isn't the whole error. These are single steps on an ideal face, and not rates of growth.", "celsius": [150, 250, 350, 450], "gas_pressure_Pa": 10, "log10_collisions_with_a_site_per_second": [4.3, 4.2, 4.2, 4.2], "the_whole_molecule": {"vibrations": "calculated", "entropy_of_adsorption_J_per_mol_K_at_250_C_and_1_bar": -165, "desorption": {"log10_prefactor_per_second_at_250_C": 16.6, "arrhenius_activation_energy_eV_at_250_C": {"r²SCAN+rVV10": 3.92, "rev-vdW-DF2": 3.52, "optB88-vdW": 3.46}, "log10_rate_constant_per_second": {"r²SCAN+rVV10": [-30.1, -21.2, -15.1, -10.8], "rev-vdW-DF2": [-25.3, -17.3, -11.9, -8.0], "optB88-vdW": [-24.7, -16.8, -11.4, -7.6], "spread": [5.4, 4.4, 3.7, 3.2]}}, "log10_share_of_sites_taken_if_it_did_not_react": {"r²SCAN+rVV10": [0.0, 0.0, 0.0, 0.0], "rev-vdW-DF2": [0.0, 0.0, 0.0, 0.0], "optB88-vdW": [0.0, 0.0, 0.0, 0.0], "spread": [0.0, 0.0, 0.0, 0.0]}}, "reactions": [{"equation": "TiCl₄ → TiCl₂* + Cl* + Cl*, in which further bonds part too", "note": "By r²SCAN+rVV10 at 150 °C its product mostly falls back, so its rate rests on the assumed further step, and would be higher if that is quicker, as when its parts move apart on the metal or one of them desorbs.", "vibrations": "calculated and estimated", "over_its_transition_state_from_the_bound_molecule": {"log10_prefactor_per_second_at_250_C": 12.3, "arrhenius_activation_energy_eV_at_250_C": {"r²SCAN+rVV10": 0.01, "rev-vdW-DF2": 0.01, "optB88-vdW": 0.01}, "log10_rate_constant_per_second": {"r²SCAN+rVV10": [12.2, 12.2, 12.3, 12.3], "rev-vdW-DF2": [12.2, 12.2, 12.2, 12.3], "optB88-vdW": [12.2, 12.2, 12.2, 12.3], "spread": [0.0, 0.0, 0.1, 0.0]}}, "log10_reverse_rate_constant_per_second": {"r²SCAN+rVV10": [11.3, 11.6, 11.9, 12.1], "rev-vdW-DF2": [11.2, 11.5, 11.8, 12.0], "optB88-vdW": [11.6, 11.8, 12.0, 12.2], "spread": [0.4, 0.3, 0.2, 0.2]}, "log10_rate_of_first_reaching_its_product_per_site_per_second": {"r²SCAN+rVV10": [4.3, 4.2, 4.2, 4.2], "rev-vdW-DF2": [4.3, 4.2, 4.2, 4.2], "optB88-vdW": [4.3, 4.2, 4.2, 4.2], "spread": [0.0, 0.0, 0.0, 0.0]}, "log10_rate_per_site_per_second": {"r²SCAN+rVV10": [0.9, 0.6, 0.4, 0.2], "rev-vdW-DF2": [1.0, 0.7, 0.4, 0.3], "optB88-vdW": [0.6, 0.4, 0.2, 0.1], "spread": [0.4, 0.3, 0.2, 0.2]}}]}, "notes_on_the_results": {"doubts": ["The bound molecule has a bond far longer than in the gas (Ti–Cl, by 23%), so it's only loosely called whole."]}, "run_times": ["placing of the adsorbate's starts, by geometry alone: 4 s on 4 vCPUs (Intel Xeon).", "relaxations with a learned potential, and not DFT, 2 runs (69 atoms): 1 to 32 s each on one shared H100.", "anneals by molecular dynamics, and relaxations with a learned potential, and not DFT, 3 runs (69 atoms): 42 to 82 s each on one shared H100.", "search for poses with the learned potential PET-MAD-S 1.6.0 and D3 (69 atoms): 564 s on 16 vCPUs (Intel Xeon).", "r²SCAN+rVV10 relaxation, with the learned potential PET-MAD choosing the steps, 8 runs (64 to 69 atoms): 94 to 488 s each on 16 vCPUs (AMD EPYC, Intel Xeon).", "r²SCAN+rVV10 single point, with a search for lower electronic states, 9 runs (64 to 69 atoms): 466 to 2,626 s each on 16 vCPUs (AMD EPYC, Intel Xeon).", "r²SCAN+rVV10 relaxation of a molecule in the DFT code, with the learned potential PET-MAD choosing the steps (5 atoms): 19 s on 8 vCPUs (AMD EPYC).", "r²SCAN+rVV10 single point of a molecule in the DFT code, with a search for lower electronic states (5 atoms): 26 s on 8 vCPUs (AMD EPYC).", "search for the step's paths with the learned potential PET-MAD and D3(BJ) (69 atoms): 850 s on 32 vCPUs (AMD EPYC).", "r²SCAN+rVV10 search for saddles and their ends in the DFT code, with the learned potential PET-MAD choosing the steps (69 atoms): 5,536 s on 32 vCPUs (Intel Xeon).", "rev-vdW-DF2 single point of a molecule in the DFT code, with a search for lower electronic states (5 atoms): 15 s on 8 vCPUs (AMD EPYC).", "optB88-vdW single point of a molecule in the DFT code, with a search for lower electronic states (5 atoms): 17 s on 8 vCPUs (AMD EPYC).", "RPBE single point of a molecule in the DFT code, with a search for lower electronic states (5 atoms): 11 s on 8 vCPUs (AMD EPYC).", "rev-vdW-DF2 single point, with a search for lower electronic states, 3 runs (64 to 69 atoms): 312 to 803 s each on 16 vCPUs (AMD EPYC, Intel Xeon).", "optB88-vdW single point, with a search for lower electronic states, 3 runs (64 to 69 atoms): 302 to 361 s each on 16 vCPUs (AMD EPYC).", "RPBE single point, with a search for lower electronic states, 3 runs (64 to 69 atoms): 248 to 342 s each on 16 vCPUs (AMD EPYC).", "rev-vdW-DF2 single points on 3 structures in the DFT code, with a search for lower electronic states, 2 runs (69 atoms): 915 to 1,093 s each on 16 vCPUs (AMD EPYC).", "optB88-vdW single points on 3 structures in the DFT code, with a search for lower electronic states, 2 runs (69 atoms): 924 to 932 s each on 16 vCPUs (AMD EPYC).", "RPBE single points on 3 structures in the DFT code, with a search for lower electronic states, 2 runs (69 atoms): 988 to 1,047 s each on 16 vCPUs (AMD EPYC).", "r²SCAN+rVV10 search for saddles and their ends in the DFT code, with the learned potential PET-MAD choosing the steps, 2 runs (69 atoms): 2,034 to 12,186 s each on 16 vCPUs (Intel Xeon).", "r²SCAN+rVV10 force constants by finite differences in the DFT code, 3 runs (69 atoms): 999 to 1,941 s each on 16 vCPUs (AMD EPYC, Intel Xeon).", "r²SCAN+rVV10 force constants by finite differences in the DFT code (5 atoms): 113 s on 8 vCPUs (AMD EPYC)."]}